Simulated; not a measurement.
{"formula": "BaCuAuP", "space_group": "P4/nmm", "property": "relaxed structure and formation energy", "method": {"name": "r²SCAN", "program": "dft", "known_error": "On compounds other than oxides and halides in our tests, it missed measured formation enthalpies by 0.06 eV per atom and volumes by 1.6% on average. Its competing phases and elements may have used any of our builds. Put on one zero, their energies agreed within 0.13 meV per atom in nine of ten, but about one magnetic run in fifty ended in another state."}, "notes": ["A learned potential took the relaxation's first steps, and DFT finished it. No distortion of lower symmetry was looked for, except any that an order of spins or orbitals brings, so the crystal may be unstable against one.", "The values with spin–orbit coupling rest on a further run, with no atom moved. All the others leave it out.", "The hull is built from a list of measured and predicted phases of these elements, in the same method. Most of those were relaxed by a learned potential and then loosely by DFT, which in a few left the potential's cell as it was.", "In our tests the cohesive energies of 22 transition metals missed by 0.4 eV per atom on average, and a compound carries its elements' errors in proportion.", "The states at the Fermi level are averaged over about 0.1 eV.", "The formation energy is relative to bcc Ba, fcc Cu, fcc Au and black P (measured enthalpies usually start from red P or else from white P, which lies higher).", "Our list of phases has no other structure of this formula, so none was compared."], "values": {"formation_energy_eV_per_atom": -0.686, "energy_above_hull_meV_per_atom": 96, "cohesive_energy_eV_per_atom": 3.87, "band_gap_eV": 0.0, "states_at_fermi_level_per_eV_per_atom": 0.44, "unenhanced_sommerfeld_coefficient_mJ_per_K2_per_mol_of_atoms": 1.03, "density_g_per_cm3": 7.96, "volume_Å3_per_atom": 22.37, "magnetic_order": "none", "formation_energy_with_spin_orbit_eV_per_atom": -0.681, "band_gap_with_spin_orbit_eV": 0.0, "states_at_fermi_level_with_spin_orbit_per_eV_per_atom": 0.45, "dimensions_of_bonding": 3, "is_polar": false, "nearest_neighbours_Å": {"Cu–P": 2.37, "Au–Au": 2.8, "Ba–P": 3.21}, "neighbours": {"Ba": "4 P at 3.21 Å and 4 Au at 3.45 Å", "Cu": "4 P at 2.37 Å and 4 Cu at 2.80 Å [CuP₄ tetrahedron, angles 107 to 114°]", "Au": "4 Au at 2.80 Å and 4 Ba at 3.45 Å", "P": "4 Cu at 2.37 Å and 4 Ba at 3.21 Å [PCu₄Ba₄ square antiprism]"}, "shortest_distances_of_other_pairs_Å": {"Ba–Cu": 3.49, "Ba–Ba": 3.96}, "lowest_mixture_of_other_formulas": [{"formula": "BaAuP", "space_group": "P6_3/mmc", "share_of_atoms": 0.75, "formation_energy_eV_per_atom": -1.042, "structure_is_from": "the Materials Project"}, {"formula": "Cu", "share_of_atoms": 0.25}], "energy_above_that_mixture_meV_per_atom": 96}, "structure": {"origin_choice": 2, "cell": {"a": 3.961, "c": 11.404}, "sites": [["Ba", "2c", 0.25, 0.25, 0.2521], ["Cu", "2a", 0.75, 0.25, 0], ["Au", "2b", 0.75, 0.25, 0.5], ["P", "2c", 0.25, 0.25, 0.8863]], "relaxed_in": "r²SCAN", "before_relaxation": {"source": "a calculated one from the Alexandria database", "space_group": "P4/nmm", "origin_choice": 2, "cell": {"a": 4.007, "c": 11.489}, "sites": [["Ba", "2c", 0.25, 0.25, 0.2486], ["Cu", "2a", 0.75, 0.25, 0], ["Au", "2b", 0.75, 0.25, 0.5], ["P", "2c", 0.25, 0.25, 0.8868]]}}, "notes_on_the_results": {"notes": ["Through its 4 P, Ba shares edges with 4 Ba and 4 Cu, and corners with 4 Ba (Ba–P–Ba 121°) and 8 Cu. Through its 4 P, Cu shares edges with 4 Ba and 4 Cu, and corners with 8 Ba and 4 Cu (Cu–P–Cu 114°). That count leaves out Au.", "No lower state came from starting with parallel or opposed spins."]}, "run_times": {"relaxation_and_ground_state": ["The learned potential PET-MAD, first guess at the structure, which DFT may not use (8 atoms): 15 s on 4 vCPUs (AMD EPYC).", "r²SCAN single point, 11 runs: from 7 s (8 atoms, 243 k-points, light settings) to 30 s (16 atoms, 98 k-points, spin-polarised, light settings) on 4 vCPUs (Intel Xeon), summing to 2.6 min.", "r²SCAN single point, 2 runs (16 atoms, spin-polarised, light settings): 10 s (100 k-points) and 35 s (128 k-points) on 16 vCPUs.", "r²SCAN relaxation (8 atoms, 200 k-points, 4 steps): 19 s on 4 vCPUs (Intel Xeon).", "r²SCAN single point with band energies (8 atoms, 256 k-points, bands at 126 k-points): 16 s on 4 vCPUs (Intel Xeon).", "r²SCAN single point with density of states (8 atoms, 150 k-points, 1,200-point k-mesh for the density of states): 30 s on 4 vCPUs (Intel Xeon).", "r²SCAN+SOC single point with density of states (8 atoms, 150 k-points, 1,200-point k-mesh for the density of states): 40 s on 16 vCPUs (Intel Xeon).", "Together these used 38 vCPU-minutes."]}}